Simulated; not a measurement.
{"formula": "C18H12F4", "space_group": "P-1", "property": "relaxed structure and formation energy", "method": {"name": "r²SCAN+rVV10", "program": "dft", "known_error": "On molecular and organic crystals with hydrogen in our tests, none with a Hubbard U, it put 14 formation energies 0.1 eV per atom below their measured enthalpies, and made volumes 5% too small, on average. Its competing phases and elements may have used any of our builds. Put on one zero, their energies agreed within 0.13 meV per atom in nine of ten, but about one magnetic run in fifty ended in another state."}, "notes": ["The hull is built from a list of measured and predicted phases of these elements, in the same method. Most of those were relaxed by a learned potential and then loosely by DFT, which in a few left the potential's cell as it was.", "The formation energy leaves out zero-point energy, which matters with so much hydrogen.", "The cohesive energy is relative to free atoms, and not to free molecules.", "An organic compound can lie far above the hull and still keep, since its bonds change only over high barriers.", "The groups are judged by their atoms' distances, and leave out bonds to metals.", "A label such as C1 counts that element's sites, in the structure's order.", "The formation energy is relative to graphite, H₂ molecules and F₂ molecules.", "Our list of phases has no other structure of this formula, so none was compared."], "caution": "Some of these results are doubtful; see the notes after them.", "values": {"formation_energy_eV_per_atom": -0.224, "energy_above_hull_meV_per_atom": 247, "cohesive_energy_eV_per_atom": 5.23, "band_gap_eV": 1.63, "gap_is_direct": false, "least_direct_gap_eV": 1.7, "density_g_per_cm3": 1.54, "volume_Å3_per_atom": 9.68, "magnetic_order": "none", "covalent_groups_of_non_metals_per_formula_unit": {"C18H12F4": 1}, "dimensions_of_bonding": 0, "is_polar": false, "nearest_neighbours_Å": {"C–H": 1.08, "C–F": 1.35, "C–C": 1.36}, "neighbours": {"C1": "3 C (1 at 1.40, 1 at 1.41 and 1 at 1.44 Å)", "C2, C3, C4, C7, C8 and C9": "1 H at 1.08 to 1.09 Å and 2 C at 1.36 to 1.44 Å (C–C–C 117 to 125°)", "C5 and C6": "1 F at 1.35 Å and 2 C at 1.38 to 1.40 Å", "H1, H2, H3, H4, H5 and H6": "1 C at 1.08 to 1.09 Å", "F1 and F2": "1 C at 1.35 Å"}, "lowest_mixture_of_other_formulas": [{"formula": "C", "share_of_atoms": 0.471}, {"formula": "CH4", "space_group": "I-43m", "share_of_atoms": 0.294, "formation_energy_eV_per_atom": -0.258, "structure_is_from": "the Materials Project"}, {"formula": "HF", "space_group": "Cmc2_1", "share_of_atoms": 0.235, "formation_energy_eV_per_atom": -1.678, "structure_is_from": "our own calculations"}], "energy_above_that_mixture_meV_per_atom": 247}, "measured": ["Measured at 183 K: a = 6.752 Å, b = 7.414 Å, c = 7.515 Å, α = 85.68°, β = 73.17° and γ = 79.34° (Sonoda et al., The journal of physical chemistry. A, 2007; COD 1505112). The relaxed volume is 7.0% smaller. In the measured cell, the relaxed fractional coordinates put the farthest atom 0.32 Å from its measured place.", "Measured: volume 10.41 Å³/atom (183 K, diffraction)."], "structure": {"cell": {"a": 6.857, "b": 6.826, "c": 7.645, "alpha": 82.14, "beta": 68.59, "gamma": 83.34}, "sites": [["C", "2i", 0.0111, 0.4618, 0.2257], ["C", "2i", 0.0275, 0.7717, 0.3442], ["C", "2i", 0.1071, 0.2822, 0.1395], ["C", "2i", 0.1241, 0.6004, 0.2626], ["C", "2i", 0.1876, 0.1931, 0.61], ["C", "2i", 0.205, 0.4904, 0.7257], ["C", "2i", 0.3088, 0.3219, 0.6431], ["C", "2i", 0.3085, 0.2102, 0.1077], ["C", "2i", 0.3995, 0.0374, 0.0145], ["H", "2i", 0.0083, 0.2006, 0.0962], ["H", "2i", 0.116, 0.8779, 0.371], ["H", "2i", 0.2927, 0.5737, 0.2239], ["H", "2i", 0.3022, 0.9614, 0.964], ["H", "2i", 0.4095, 0.2849, 0.1545], ["H", "2i", 0.476, 0.29, 0.6094], ["F", "2i", 0.2822, 0.025, 0.5334], ["F", "2i", 0.3207, 0.6153, 0.7629]], "relaxed_in": "r²SCAN+rVV10", "before_relaxation": {"source": "a measured one from the Crystallography Open Database", "space_group": "P-1", "cell": {"a": 6.752, "b": 7.414, "c": 7.515, "alpha": 85.68, "beta": 73.17, "gamma": 79.34}, "sites": [["C", "2i", 0.0205, 0.4715, 0.2311], ["C", "2i", 0.048, 0.7712, 0.3237], ["C", "2i", 0.1122, 0.2917, 0.1484], ["C", "2i", 0.1393, 0.6, 0.2515], ["C", "2i", 0.1681, 0.1854, 0.6226], ["C", "2i", 0.1965, 0.4725, 0.7109], ["C", "2i", 0.295, 0.3041, 0.6377], ["C", "2i", 0.3143, 0.2125, 0.1108], ["C", "2i", 0.3988, 0.0409, 0.0189], ["H", "2i", 0.0193, 0.2248, 0.1186], ["H", "2i", 0.1318, 0.8567, 0.336], ["H", "2i", 0.2881, 0.5685, 0.2144], ["H", "2i", 0.3051, 0.9805, 0.9819], ["H", "2i", 0.4075, 0.2738, 0.1473], ["H", "2i", 0.4437, 0.2718, 0.5994], ["F", "2i", 0.2596, 0.0159, 0.5552], ["F", "2i", 0.3203, 0.5906, 0.7298]]}}, "notes_on_the_results": {"notes": ["DFT reaches this structure both by itself and after a learned potential has taken the relaxation's first steps. No distortion of lower symmetry was looked for, except any that an order of spins or orbitals brings, so the crystal may be unstable against one.", "Its volume ends 7% smaller and its cell's b ends 8% shorter than in the measured structure from which it began. The calculation leaves out thermal and zero-point expansion.", "The strongest bonds, judged by their lengths, form separate C₁₈H₁₂F₄ groups, and the shortest contact between those is H–F at 2.34 Å. Between atoms other than H it is F–F at 2.83 Å.", "No moments survive from a start with parallel spins.", "The band gap is indirect, from the zone-boundary point k = (0.5, 0, 0.5) to the zone-boundary point k = (0, 0.5, 0.5). The least direct gap lies at the zone-boundary point k = (0.5, 0, 0.5). Here k is in the reciprocal axes of the conventional cell.", "In our tests on crystals of molecules, so narrow a gap in r²SCAN+rVV10 was typically 25 to 40% narrower than HSE06's, which may itself be too narrow."]}, "run_times": {"relaxation_and_ground_state": ["The learned potential PET-MAD, first guess at the structure, which DFT may not use (34 atoms): 32 s on 4 vCPUs (AMD EPYC).", "r²SCAN+rVV10 single point, 2 runs (34 atoms, 36 k-points, spin-polarised): 6 to 13 s each on 16 vCPUs (AMD EPYC).", "r²SCAN+rVV10 relaxation, 6 runs (34 atoms): from 6 s (3×3×3 k-mesh, 2 steps) to 28 s (3×3×3 k-mesh, 12 steps) on 16 vCPUs (AMD EPYC), summing to 97 s.", "r²SCAN+rVV10 single point with band energies, 4 runs (34 atoms, 36 k-points): from 5 s (bands at 30 k-points) to 14 s (bands at 141 k-points) on 16 vCPUs (AMD EPYC), summing to 36 s.", "Together these used 43 vCPU-minutes."]}}